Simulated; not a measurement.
{"formula": "BaAgScTe2Se", "space_group": "Cmcm", "property": "band gap", "method": {"name": "HSE06, without phonons or spin–orbit coupling, but for the values that name the coupling", "program": "dft", "known_error": "In our tests on 80 compounds of Cu or Ag, HSE06 missed the measured gap by 0.35 eV on average, and was usually too narrow."}, "notes": ["The change that spin–orbit coupling makes to the gap is from HSE06 made self-consistent with it.", "Coordinates of k are in the reciprocal axes of the conventional cell."], "structure": {"cell": {"a": 4.347, "b": 14.564, "c": 10.768}, "sites": [["Ag", "4c", 0, 0.472, 0.25], ["Ba", "4c", 0, 0.7425, 0.25], ["Sc", "4a", 0, 0, 0], ["Te", "8f", 0, 0.3635, 0.0432], ["Se", "4c", 0, 0.0722, 0.25]], "relaxed_in": "r²SCAN+rVV10", "starting_structure": "a calculated one from the Open Quantum Materials Database"}, "values": {"band_gap_eV": 1.24, "gap_type": "indirect", "valence_top_at": "Γ", "conduction_bottom_at": "zone-boundary point k = (0, 1, 0)", "least_direct_gap_eV": 1.6, "least_direct_gap_at": "Γ", "band_gap_with_spin_orbit_eV": 1.04, "least_direct_gap_with_spin_orbit_eV": 1.41}, "ground_state": {"method": "r²SCAN+rVV10", "program": "dft", "energy_above_hull_meV_per_atom": 46, "band_gap_eV": 0.78, "band_gap_with_spin_orbit_eV": 0.63, "magnetic_order": "none"}, "run_times": {"this_property": ["HSE06 single point with band energies (12 atoms, 48 k-points, bands at 1 k-point): 34 s on 16 vCPUs (AMD EPYC).", "HSE06 single point, 2 runs (12 atoms): 12 s (12 k-points) and 30 s (48 k-points) on 16 vCPUs (AMD EPYC).", "HSE06+SOC single point (12 atoms, 12 k-points): 68 s on 16 vCPUs (AMD EPYC).", "Together these used 38 vCPU-minutes."]}}